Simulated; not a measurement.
{"formula": "C4H10Cl3N2O2U", "space_group": "P-1", "property": "effective masses", "method": {"name": "r²SCAN+rVV10 without spin–orbit coupling or phonons, as the bare bands' conductivity masses, averaged over each edge's carriers at 300 K", "program": "The DFT code and BoltzTraP2 26.3.1"}, "notes": ["A carrier's mass is the harmonic mean over directions.", "The distance to the next band is the least at one k-point, among the states within 0.1 eV of the edge.", "The moments are held in their order, which a real crystal may have lost at 300 K. Another order, even of nearly the same energy, can halve or double a heavy mass.", "Values are capped at 50 mₑ. A heavier mass is only rough, and the interpolation's noise can make it far too light.", "In reality an actinide's 5f bands are much changed by spin–orbit coupling and by correlation, which are left out, so the figures for any edge that is made of them are only a rough guide.", "The remaining notes are on the crystal's structure and ground state.", "A partly filled 5f shell has several states in r²SCAN, and a calculation can end in one that is up to 0.1 eV per atom above the lowest, with another gap and another ranking of the magnetic orders.", "The ground state's moments on uranium are the spins alone, without the orbital moments that spin–orbit coupling brings. The real moments on uranium, and their order, may be quite different, or they may vanish.", "r²SCAN puts the filled 5f levels of uranium too high and the empty ones too low, so the real gap may be much wider than r²SCAN's.", "With spin–orbit coupling a gap in r²SCAN+rVV10 is usually too narrow, so it needn't be nearer the real one than the gap without.", "r²SCAN+rVV10 can choose the wrong magnetic order, or give one to a crystal that really has none."], "caution": "Some of these results are doubtful; see the notes after them.", "structure": {"cell": {"a": 6.954, "b": 8.619, "c": 10.305, "alpha": 110.54, "beta": 104.11, "gamma": 92.89}, "sites": [["N", "2i", 0.1465, 0.3073, 0.4594], ["N", "2i", 0.3558, 0.0459, 0.2051], ["H", "2i", 0.0949, 0.3416, 0.2955], ["H", "2i", 0.1307, 0.4896, 0.2431], ["H", "2i", 0.0911, 0.1048, 0.6502], ["H", "2i", 0.2505, 0.0017, 0.5446], ["H", "2i", 0.2654, 0.6776, 0.6721], ["H", "2i", 0.3899, 0.6378, 0.535], ["H", "2i", 0.3514, 0.1828, 0.7041], ["H", "2i", 0.4392, 0.1367, 0.9667], ["H", "2i", 0.4774, 0.3279, 0.0104], ["H", "2i", 0.4792, 0.5725, 0.6828], ["U", "2i", 0.1221, 0.7739, 0.043], ["C", "2i", 0.1802, 0.2262, 0.5281], ["C", "2i", 0.2203, 0.1225, 0.6119], ["C", "2i", 0.4112, 0.6696, 0.6503], ["C", "2i", 0.4604, 0.172, 0.2697], ["O", "2i", 0.0794, 0.3698, 0.2091], ["O", "2i", 0.4526, 0.7682, -0.0072], ["Cl", "2i", 0.1406, 0.9885, 0.8768], ["Cl", "2i", 0.213, 0.4359, 0.9491], ["Cl", "2i", 0.2627, 0.7435, 0.3091]], "relaxed_in": "r²SCAN+rVV10", "starting_structure": "a calculated one from the Open Quantum Materials Database"}, "values": {"electron_mass_mₑ": "over 50", "electron_masses_by_direction_mₑ": {"along [111]": 22, "at 20° from a": "over 50", "at 13° from [01−1]": "over 50"}, "electron_density_of_states_mass_mₑ": 12, "effective_density_of_conduction_states_at_300_K_per_cm3": 9.9e+20, "distance_to_the_next_conduction_band_of_its_spin_eV": 0.11, "hole_mass_mₑ": "over 50", "hole_masses_by_direction_mₑ": {"along a": "over 50", "at 16° from [011]": "over 50", "at 10° from [01−1]": "over 50"}, "hole_density_of_states_mass_mₑ": 22, "effective_density_of_valence_states_at_300_K_per_cm3": 2.6e+21, "distance_to_the_next_valence_band_of_its_spin_eV": 0.0}, "ground_state": {"method": "r²SCAN+rVV10", "program": "dft", "energy_above_hull_meV_per_atom": 238, "magnetic_order": "antiferromagnetic"}, "notes_on_the_results": {"notes": ["Electrons: 22.0 mₑ along [111], 310 at 20° from a and 2700 at 13° from [01−1], with a harmonic mean of 61. Their density-of-states mass, with all bands and valleys, is 11.6 mₑ. At the edge's own wavevector, the next band of its spin lies 0.16 eV higher. Among the states within 0.1 eV of the edge, that vertical distance falls to about 0.11 eV.", "Holes: 160 mₑ along a, 6000 at 16° from [011] and 38000 at 10° from [01−1], with a harmonic mean of 470. Their density-of-states mass, with all bands and valleys, is 22.2 mₑ. At the edge's own wavevector, the next band of its spin lies 0.01 eV lower. Among the states within 0.1 eV of the edge, that vertical distance falls to zero.", "The gap of these bands, 1.44 eV, is well under HSE06's, 3.09, so their edges may be other states than the real ones, or have other shapes.", "The magnetic cell is twice as large as the crystal's primitive cell. That folds the bands, so the next band can be the same one, brought from another wavevector.", "The remaining notes are on the crystal's structure and ground state.", "The ground state's band edges weren't searched for again with spin–orbit coupling, so its gap with that may be too wide."], "on_the_method": {"known_error": "We have no test on magnets or on bands as narrow as its electrons' and holes', whose masses depend strongly on the functional, and whose real carriers often hop as small polarons."}}, "run_times": {"this_property": ["r²SCAN+rVV10 single point with band energies, 4 runs (88 atoms, 48 k-points, spin-polarised): from 2.2 min (bands at 31 k-points) to 7.2 min (bands at 320 k-points) on 16 vCPUs (AMD EPYC), summing to 18 min.", "BoltzTraP2, band interpolation and Boltzmann transport (88 atoms, 24 bands, 31 irreducible k-points): 3 s on 4 vCPUs (Intel Xeon).", "Together these used 4.8 vCPU-hours."]}}